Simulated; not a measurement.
{"material": "amorphous CaHfO₃ on GaN", "family": "amorphous insulators on GaN and silicon carbide", "design": {"channel": "GaN", "host": "Hf", "guest": "Ca", "share": 0.5, "nitrogen": 0}, "what": "one periodic stack of amorphous CaHfO₃ and GaN(0001), with two interfaces", "formula": "Ca22Ga120Hf22H18N120O75", "method": "Quenched from the melt with the learned potential PET-MAD, and partly relaxed in r²SCAN with the channel's inner planes held. The barriers use this stack's line-up, HSE06 edges for the channel, and dielectric-dependent PBE0 edges for the vibrating glass. The channel is two mirrored halves, whose backs are capped with hydrogen and face each other across a gap.", "check_against_measurements": {"summary": "Barriers for holes were compared with 18 photoemission values from three groups, mostly of simple oxides on GaN. A change of insulator within one group's values was 0.63 eV off, against 1.03 eV for predicting no change, but among the metal oxides alone it was hardly better than predicting no change. Barriers for electrons failed the same check (1.6 eV off, no better than no change), and oxynitrides, the interface's own dipole and the other properties are unchecked.", "properties": {"barrier for holes": {"bar": "missed, with an error in a change of 0.63 eV, where 0.5 was allowed and predicting no change gives 1.03", "least_change_taken_as_resolved": "0.65 eV"}}, "failed": {"barrier for electrons": "an error in a change of 1.63 eV, against a bar of 0.50 and 1.60 for predicting no change"}}, "known_limit": "Against 12 measured cases on GaN and SiC, ten of this method's conduction edges were within about 0.8 eV, as often high as low. MgO's was about 3 eV too low, and that of an oxide of Al and Ti 1.5 eV too high. So a change in the barrier for electrons between insulators was no better than predicting none.", "caveats": ["By our own rule, a cell is partly crystallised if its cations' strongest Bragg peak is over half a perfect crystal's. Glassy ones have 0.15 to 0.4 of it, and some lie between.", "The hybrid's gaps of these glasses can miss those of real films by about 2 eV either way. Silica's is 9.9 eV against a measured 8.9 (Afanas'ev and Stesmans, 2000), and MgO's barriers on GaN are 2.3 eV for holes and 0.1 for electrons, against a measured 1.2 and 2.8 (Supardan and colleagues, 2019)."], "against_photoemission": "This very pair wasn't compared. In the check's HfO₂ on GaN, the barrier for holes is 0.31 eV above the median of 2 series of measurements (whose values span 1.3 eV). This design may miss by another amount.", "quench_ps": 13.8, "partly_crystallised": false, "strongest_bragg_peak_of_the_cations": 0.266, "barriers_ev": {"electrons": 1.688, "holes": 1.103}, "r2scan_gap_at_one_k_point_ev": 2.278, "largest_force_left_ev_angstrom": 0.042, "structure_from_learned_potential": {"lattice_angstrom": [[9.567, 5.524, 0.0], [-9.567, 5.524, 0.0], [0.0, 0.0, 46.409]], "sites_fractional": [["Ga", 0.9984, 0.5054, 0.6048], ["Ga", 0.1697, 0.8303, 0.6054], ["Ga", 0.0043, 0.999, 0.6058], ["Ga", 0.1525, 0.3298, 0.6055], ["Ga", 0.3338, 0.6666, 0.6049], ["Ga", 0.3292, 0.1622, 0.6069], ["Ga", 0.4929, 0.495, 0.6079], ["Ga", 0.6687, 0.8382, 0.6029], ["Ga", 0.4995, 0.003, 0.6057], ["Ga", 0.671, 0.3369, 0.6066], ["Ga", 0.8272, 0.6675, 0.602], ["Ga", 0.8348, 0.1659, 0.5953], ["N", 0.1677, 0.6649, 0.5906], ["N", 0.334, 0.0005, 0.591], ["N", 0.1664, 0.1684, 0.5916], ["N", 0.3264, 0.4952, 0.5922], ["N", 0.4994, 0.8364, 0.5907], ["N", 0.4999, 0.3305, 0.5931], ["N", 0.6559, 0.6647, 0.5905], ["N", 0.8403, 0.0013, 0.5894], ["N", 0.6667, 0.1682, 0.591], ["N", 0.831, 0.5007, 0.5901], ["N", 0.0014, 0.8317, 0.5907], ["N", 0.9952, 0.339, 0.5888], ["Ga", 0.1671, 0.6668, 0.5488], ["Ga", 0.3331, 0.0003, 0.5491], ["Ga", 0.1671, 0.1669, 0.5494], ["Ga", 0.333, 0.4995, 0.5496], ["Ga", 0.4992, 0.8337, 0.5488], ["Ga", 0.4996, 0.333, 0.5501], ["Ga", 0.6641, 0.6652, 0.5486], ["Ga", 0.8348, 0.998, 0.5472], ["Ga", 0.6641, 0.1671, 0.548], ["Ga", 0.833, 0.4994, 0.5485], ["Ga", 0.0009, 0.8333, 0.5488], ["Ga", 0.0021, 0.3365, 0.5471], ["N", 0.0, 0.5, 0.5348], ["N", 0.1667, 0.8333, 0.5348], ["N", 0.0, 0.0, 0.5348], ["N", 0.1667, 0.3333, 0.5348], ["N", 0.3333, 0.6667, 0.5348], ["N", 0.3333, 0.1667, 0.5348], ["N", 0.5, 0.5, 0.5348], ["N", 0.6667, 0.8333, 0.5348], ["N", 0.5, 0.0, 0.5348], ["N", 0.6667, 0.3333, 0.5348], ["N", 0.8333, 0.6667, 0.5348], ["N", 0.8333, 0.1667, 0.5348], ["Ga", 0.0, 0.5, 0.4926], ["Ga", 0.1667, 0.8333, 0.4926], ["Ga", 0.0, 0.0, 0.4926], ["Ga", 0.1667, 0.3333, 0.4926], ["Ga", 0.3333, 0.6667, 0.4926], ["Ga", 0.3333, 0.1667, 0.4926], ["Ga", 0.5, 0.5, 0.4926], ["Ga", 0.6667, 0.8333, 0.4926], ["Ga", 0.5, 0.0, 0.4926], ["Ga", 0.6667, 0.3333, 0.4926], ["Ga", 0.8333, 0.6667, 0.4926], ["Ga", 0.8333, 0.1667, 0.4926], ["N", 0.1667, 0.6667, 0.4789], ["N", 0.3333, 1.0, 0.4789], ["N", 0.1667, 0.1667, 0.4789], ["N", 0.3333, 0.5, 0.4789], ["N", 0.5, 0.8333, 0.4789], ["N", 0.5, 0.3333, 0.4789], ["N", 0.6667, 0.6667, 0.4789], ["N", 0.8333, 1.0, 0.4789], ["N", 0.6667, 0.1667, 0.4789], ["N", 0.8333, 0.5, 0.4789], ["N", 0.0, 0.8333, 0.4789], ["N", 1.0, 0.3333, 0.4789], ["Ga", 0.1667, 0.6667, 0.4367], ["Ga", 0.3333, 1.0, 0.4367], ["Ga", 0.1667, 0.1667, 0.4367], ["Ga", 0.3333, 0.5, 0.4367], ["Ga", 0.5, 0.8333, 0.4367], ["Ga", 0.5, 0.3333, 0.4367], ["Ga", 0.6667, 0.6667, 0.4367], ["Ga", 0.8333, 1.0, 0.4367], ["Ga", 0.6667, 0.1667, 0.4367], ["Ga", 0.8333, 0.5, 0.4367], ["Ga", 0.0, 0.8333, 0.4367], ["Ga", 1.0, 0.3333, 0.4367], ["N", 0.0, 0.5, 0.4229], ["N", 0.1667, 0.8333, 0.4229], ["N", 0.0, 0.0, 0.4229], ["N", 0.1667, 0.3333, 0.4229], ["N", 0.3333, 0.6667, 0.4229], ["N", 0.3333, 0.1667, 0.4229], ["N", 0.5, 0.5, 0.4229], ["N", 0.6667, 0.8333, 0.4229], ["N", 0.5, 0.0, 0.4229], ["N", 0.6667, 0.3333, 0.4229], ["N", 0.8333, 0.6667, 0.4229], ["N", 0.8333, 0.1667, 0.4229], ["Ga", 0.0, 0.5, 0.3807], ["Ga", 0.1667, 0.8333, 0.3807], ["Ga", 0.0, 0.0, 0.3807], ["Ga", 0.1667, 0.3333, 0.3807], ["Ga", 0.3333, 0.6667, 0.3807], ["Ga", 0.3333, 0.1667, 0.3807], ["Ga", 0.5, 0.5, 0.3807], ["Ga", 0.6667, 0.8333, 0.3807], ["Ga", 0.5, 0.0, 0.3807], ["Ga", 0.6667, 0.3333, 0.3807], ["Ga", 0.8333, 0.6667, 0.3807], ["Ga", 0.8333, 0.1667, 0.3807], ["N", 0.1667, 0.6667, 0.3669], ["N", 0.3333, 1.0, 0.3669], ["N", 0.1667, 0.1667, 0.3669], ["N", 0.3333, 0.5, 0.3669], ["N", 0.5, 0.8333, 0.3669], ["N", 0.5, 0.3333, 0.3669], ["N", 0.6667, 0.6667, 0.3669], ["N", 0.8333, 1.0, 0.3669], ["N", 0.6667, 0.1667, 0.3669], ["N", 0.8333, 0.5, 0.3669], ["N", 0.0, 0.8333, 0.3669], ["N", 1.0, 0.3333, 0.3669], ["H", 0.3333, 1.0, 0.345], ["H", 0.1667, 0.1667, 0.345], ["H", 0.3333, 0.5, 0.345], ["H", 0.5, 0.8333, 0.345], ["H", 0.6667, 0.6667, 0.345], ["H", 0.6667, 0.1667, 0.345], ["H", 0.8333, 0.5, 0.345], ["H", 0.0, 0.8333, 0.345], ["H", 1.0, 0.3333, 0.345], ["Ga", 0.9978, 0.4953, 0.9998], ["Ga", 0.1649, 0.8297, 0.0023], ["Ga", 0.0016, 0.998, 0.0009], ["Ga", 0.1634, 0.3316, 0.0012], ["Ga", 0.3369, 0.6698, 0.9969], ["Ga", 0.3357, 0.1643, 0.001], ["Ga", 0.5032, 0.4996, 0.0009], ["Ga", 0.6681, 0.8367, 0.9996], ["Ga", 0.5008, 0.0005, 0.9975], ["Ga", 0.6696, 0.3309, 1.0], ["Ga", 0.8302, 0.6648, 0.0029], ["Ga", 0.8348, 0.1644, 0.0026], ["N", 0.1675, 0.6617, 0.013], ["N", 0.3336, 0.9975, 0.0139], ["N", 0.1677, 0.1658, 0.0138], ["N", 0.3343, 0.5011, 0.0126], ["N", 0.5, 0.8342, 0.0127], ["N", 0.5039, 0.3333, 0.014], ["N", 0.6633, 0.6684, 0.0143], ["N", 0.8352, 0.9976, 0.0146], ["N", 0.666, 0.1636, 0.0139], ["N", 0.8337, 0.4981, 0.0142], ["N", 0.9993, 0.8321, 0.0152], ["N", 0.0002, 0.3319, 0.0151], ["Ga", 0.1672, 0.6653, 0.0555], ["Ga", 0.3342, 0.9999, 0.0559], ["Ga", 0.1668, 0.1665, 0.056], ["Ga", 0.3337, 0.5011, 0.0553], ["Ga", 0.4997, 0.8336, 0.055], ["Ga", 0.501, 0.3336, 0.056], ["Ga", 0.6658, 0.6673, 0.0563], ["Ga", 0.8334, 0.9991, 0.0564], ["Ga", 0.6657, 0.1658, 0.0558], ["Ga", 0.8335, 0.4992, 0.0561], ["Ga", 0.0002, 0.8336, 0.0567], ["Ga", 0.0002, 0.3335, 0.0566], ["N", 0.0, 0.5, 0.0698], ["N", 0.1667, 0.8333, 0.0698], ["N", 0.0, 0.0, 0.0698], ["N", 0.1667, 0.3333, 0.0698], ["N", 0.3333, 0.6667, 0.0698], ["N", 0.3333, 0.1667, 0.0698], ["N", 0.5, 0.5, 0.0698], ["N", 0.6667, 0.8333, 0.0698], ["N", 0.5, 0.0, 0.0698], ["N", 0.6667, 0.3333, 0.0698], ["N", 0.8333, 0.6667, 0.0698], ["N", 0.8333, 0.1667, 0.0698], ["Ga", 0.0, 0.5, 0.1119], ["Ga", 0.1667, 0.8333, 0.1119], ["Ga", 0.0, 0.0, 0.1119], ["Ga", 0.1667, 0.3333, 0.1119], ["Ga", 0.3333, 0.6667, 0.1119], ["Ga", 0.3333, 0.1667, 0.1119], ["Ga", 0.5, 0.5, 0.1119], ["Ga", 0.6667, 0.8333, 0.1119], ["Ga", 0.5, 0.0, 0.1119], ["Ga", 0.6667, 0.3333, 0.1119], ["Ga", 0.8333, 0.6667, 0.1119], ["Ga", 0.8333, 0.1667, 0.1119], ["N", 0.1667, 0.6667, 0.1257], ["N", 0.3333, 1.0, 0.1257], ["N", 0.1667, 0.1667, 0.1257], ["N", 0.3333, 0.5, 0.1257], ["N", 0.5, 0.8333, 0.1257], ["N", 0.5, 0.3333, 0.1257], ["N", 0.6667, 0.6667, 0.1257], ["N", 0.8333, 1.0, 0.1257], ["N", 0.6667, 0.1667, 0.1257], ["N", 0.8333, 0.5, 0.1257], ["N", 0.0, 0.8333, 0.1257], ["N", 1.0, 0.3333, 0.1257], ["Ga", 0.1667, 0.6667, 0.1679], ["Ga", 0.3333, 1.0, 0.1679], ["Ga", 0.1667, 0.1667, 0.1679], ["Ga", 0.3333, 0.5, 0.1679], ["Ga", 0.5, 0.8333, 0.1679], ["Ga", 0.5, 0.3333, 0.1679], ["Ga", 0.6667, 0.6667, 0.1679], ["Ga", 0.8333, 1.0, 0.1679], ["Ga", 0.6667, 0.1667, 0.1679], ["Ga", 0.8333, 0.5, 0.1679], ["Ga", 0.0, 0.8333, 0.1679], ["Ga", 1.0, 0.3333, 0.1679], ["N", 0.0, 0.5, 0.1817], ["N", 0.1667, 0.8333, 0.1817], ["N", 0.0, 0.0, 0.1817], ["N", 0.1667, 0.3333, 0.1817], ["N", 0.3333, 0.6667, 0.1817], ["N", 0.3333, 0.1667, 0.1817], ["N", 0.5, 0.5, 0.1817], ["N", 0.6667, 0.8333, 0.1817], ["N", 0.5, 0.0, 0.1817], ["N", 0.6667, 0.3333, 0.1817], ["N", 0.8333, 0.6667, 0.1817], ["N", 0.8333, 0.1667, 0.1817], ["Ga", 0.0, 0.5, 0.2239], ["Ga", 0.1667, 0.8333, 0.2239], ["Ga", 0.0, 0.0, 0.2239], ["Ga", 0.1667, 0.3333, 0.2239], ["Ga", 0.3333, 0.6667, 0.2239], ["Ga", 0.3333, 0.1667, 0.2239], ["Ga", 0.5, 0.5, 0.2239], ["Ga", 0.6667, 0.8333, 0.2239], ["Ga", 0.5, 0.0, 0.2239], ["Ga", 0.6667, 0.3333, 0.2239], ["Ga", 0.8333, 0.6667, 0.2239], ["Ga", 0.8333, 0.1667, 0.2239], ["N", 0.1667, 0.6667, 0.2376], ["N", 0.3333, 1.0, 0.2376], ["N", 0.1667, 0.1667, 0.2376], ["N", 0.3333, 0.5, 0.2376], ["N", 0.5, 0.8333, 0.2376], ["N", 0.5, 0.3333, 0.2376], ["N", 0.6667, 0.6667, 0.2376], ["N", 0.8333, 1.0, 0.2376], ["N", 0.6667, 0.1667, 0.2376], ["N", 0.8333, 0.5, 0.2376], ["N", 0.0, 0.8333, 0.2376], ["N", 1.0, 0.3333, 0.2376], ["H", 0.3333, 1.0, 0.2596], ["H", 0.1667, 0.1667, 0.2596], ["H", 0.3333, 0.5, 0.2596], ["H", 0.5, 0.8333, 0.2596], ["H", 0.6667, 0.6667, 0.2596], ["H", 0.6667, 0.1667, 0.2596], ["H", 0.8333, 0.5, 0.2596], ["H", 0.0, 0.8333, 0.2596], ["H", 1.0, 0.3333, 0.2596], ["O", 0.6501, 0.7887, 0.7862], ["Ca", 0.8126, 0.8178, 0.6694], ["O", 0.3074, 0.0106, 0.7013], ["Ca", 0.5367, 0.6771, 0.9318], ["O", 0.9044, 0.2119, 0.8414], ["O", 0.0422, 0.5094, 0.805], ["O", 0.0902, 0.5949, 0.8609], ["O", 0.1684, 0.7125, 0.7254], ["O", 0.6799, 0.5234, 0.6947], ["O", 0.754, 0.4396, 0.8482], ["O", 0.4558, 0.4609, 0.6467], ["O", 0.3458, 0.4831, 0.9123], ["O", 0.7568, 0.8165, 0.8515], ["O", 0.1398, 0.8128, 0.9629], ["Ca", 0.1737, 0.6116, 0.6781], ["O", 0.9898, 0.9807, 0.9604], ["O", 0.3909, 0.0053, 0.8893], ["Hf", 0.2754, 0.1498, 0.7318], ["O", 0.3592, 0.6886, 0.6448], ["Ca", 0.9442, 0.059, 0.7274], ["O", 0.8149, 0.6674, 0.964], ["O", 0.9026, 0.4545, 0.6988], ["O", 0.0985, 0.9631, 0.8505], ["O", 0.9289, 0.6126, 0.9181], ["O", 0.7188, 0.3332, 0.9039], ["Hf", 0.3929, 0.4068, 0.8738], ["Ca", 0.7786, 0.3979, 0.7978], ["O", 0.2248, 0.3921, 0.8046], ["O", 0.56, 0.0072, 0.8295], ["Hf", 0.3421, 0.8962, 0.7305], ["O", 0.694, 0.8908, 0.641], ["O", 0.7932, 0.2227, 0.7726], ["Ca", 0.2727, 0.435, 0.7412], ["Hf", 0.8125, 0.2986, 0.7323], ["O", 0.3723, 0.2282, 0.8542], ["O", 0.8347, 0.823, 0.7377], ["Hf", 0.9755, 0.2273, 0.8798], ["O", 0.5914, 0.5318, 0.8883], ["O", 0.8014, 0.6513, 0.8085], ["Ca", 0.5017, 0.1868, 0.6738], ["O", 0.0304, 0.7205, 0.7734], ["O", 0.1939, 0.8266, 0.6444], ["O", 0.6786, 0.8623, 0.9593], ["O", 0.536, 0.2228, 0.8061], ["Hf", 0.1448, 0.9421, 0.6689], ["O", 0.3029, 0.1303, 0.6464], ["Hf", 0.9052, 0.5137, 0.8807], ["Ca", 0.3495, 0.2659, 0.8055], ["Ca", 0.7441, 0.986, 0.8194], ["O", 0.8384, 0.1659, 0.7073], ["O", 0.9779, 0.7521, 0.6832], ["Ca", 0.5685, 0.7847, 0.738], ["O", 0.1654, 0.3317, 0.9607], ["O", 0.9896, 0.5126, 0.6445], ["O", 0.1415, 0.1973, 0.7509], ["O", 0.3463, 0.6839, 0.9561], ["O", 0.5031, 0.4905, 0.9596], ["O", 0.3511, 0.6414, 0.8387], ["Ca", 0.8887, 0.2786, 0.6642], ["O", 0.5163, 0.5569, 0.7334], ["Hf", 0.833, 0.5335, 0.6666], ["O", 0.1804, 0.358, 0.8666], ["Hf", 0.3252, 0.3339, 0.9426], ["Hf", 0.8444, 0.0006, 0.9371], ["O", 0.4908, 0.9318, 0.7607], ["Hf", 0.5864, 0.4079, 0.7331], ["Hf", 0.165, 0.485, 0.8348], ["O", 0.4537, 0.8593, 0.7022], ["O", 0.7696, 0.4676, 0.7526], ["O", 0.5964, 0.7432, 0.6879], ["O", 0.9237, 0.0036, 0.7916], ["O", 0.0091, 0.9744, 0.6448], ["Hf", 0.4876, 0.5357, 0.6872], ["Ca", 0.4452, 0.6073, 0.7992], ["O", 0.8449, 0.157, 0.9629], ["Hf", 0.834, 0.8096, 0.78], ["Ca", 0.5034, 0.1725, 0.9304], ["Ca", 0.0551, 0.7443, 0.822], ["O", 0.2879, 0.4859, 0.6937], ["O", 0.3108, 0.0256, 0.7595], ["Ca", 0.005, 0.246, 0.7853], ["O", 0.5248, 0.0209, 0.6456], ["O", 0.4034, 0.3078, 0.7028], ["Ca", 0.6967, 0.5044, 0.9312], ["O", 0.7026, 0.3409, 0.6467], ["O", 0.4973, 0.4881, 0.8343], ["Hf", 0.1219, 0.5997, 0.765], ["O", 0.8981, 0.6894, 0.8668], ["O", 0.4196, 0.3106, 0.7595], ["O", 0.008, 0.0778, 0.8951], ["O", 0.2865, 0.8959, 0.817], ["Hf", 0.833, 0.3008, 0.9364], ["O", 0.1098, 0.9054, 0.9067], ["O", 0.8213, 0.8229, 0.9155], ["Hf", 0.9263, 0.8802, 0.8759], ["Ca", 0.5855, 0.2093, 0.8537], ["Hf", 0.7013, 0.6013, 0.8461], ["Ca", 0.1681, 0.5076, 0.9335], ["Hf", 0.5191, 0.8498, 0.6626], ["O", 0.7871, 0.6475, 0.6402], ["Ca", 0.9313, 0.6763, 0.7284], ["O", 0.6118, 0.2444, 0.7194], ["O", 0.3411, 0.2418, 0.9061], ["O", 0.1146, 0.074, 0.6997], ["Hf", 0.9806, 0.795, 0.9399], ["Hf", 0.248, 0.0605, 0.8801], ["O", 0.8056, 0.125, 0.9094], ["Ca", 0.2239, 0.2679, 0.6679], ["O", 0.9841, 0.3911, 0.9028], ["O", 0.0366, 0.4141, 0.747], ["O", 0.9812, 0.4538, 0.9609], ["O", 0.4878, 0.0086, 0.9584], ["Ca", 0.3134, 0.856, 0.9348], ["O", 0.6846, 0.3237, 0.9598], ["O", 0.3487, 0.1849, 0.9616], ["Ca", 0.3765, 0.8417, 0.8528], ["O", 0.0741, 0.2925, 0.6417], ["O", 0.3163, 0.6386, 0.765], ["Hf", 0.4526, 0.0233, 0.7941]]}, "structure_after_r2scan": {"lattice_angstrom": [[9.567, 5.524, 0.0], [-9.567, 5.524, 0.0], [0.0, 0.0, 46.409]], "sites_fractional": [["Ga", 0.001, 0.5074, 0.6044], ["Ga", 0.1721, 0.8326, 0.6054], ["Ga", 0.0068, 0.0008, 0.6058], ["Ga", 0.1548, 0.3313, 0.6053], ["Ga", 0.3358, 0.6683, 0.6047], ["Ga", 0.3316, 0.1645, 0.6067], ["Ga", 0.4952, 0.4969, 0.6077], ["Ga", 0.6714, 0.8399, 0.6028], ["Ga", 0.5016, 0.005, 0.6055], ["Ga", 0.6735, 0.3388, 0.6063], ["Ga", 0.8297, 0.6697, 0.6018], ["Ga", 0.8368, 0.167, 0.5961], ["N", 0.1702, 0.6674, 0.5905], ["N", 0.3359, 0.0025, 0.5909], ["N", 0.1685, 0.1699, 0.5914], ["N", 0.3286, 0.497, 0.5921], ["N", 0.5017, 0.8381, 0.5907], ["N", 0.5022, 0.3326, 0.5929], ["N", 0.6582, 0.6662, 0.5904], ["N", 0.8427, 0.0029, 0.5893], ["N", 0.6691, 0.17, 0.5908], ["N", 0.8334, 0.5029, 0.59], ["N", 0.0039, 0.8337, 0.5906], ["N", 0.9969, 0.3401, 0.5888], ["Ga", 0.1674, 0.6673, 0.5488], ["Ga", 0.3333, 0.0005, 0.5492], ["Ga", 0.1674, 0.1671, 0.5495], ["Ga", 0.3332, 0.4997, 0.5497], ["Ga", 0.4995, 0.8339, 0.5489], ["Ga", 0.4999, 0.3332, 0.5501], ["Ga", 0.6642, 0.6654, 0.5487], ["Ga", 0.8351, 0.9985, 0.5474], ["Ga", 0.6646, 0.1672, 0.5482], ["Ga", 0.8333, 0.4998, 0.5485], ["Ga", 0.0014, 0.8337, 0.5489], ["Ga", 0.002, 0.3365, 0.5473], ["N", 0.0, 0.5, 0.5348], ["N", 0.1667, 0.8333, 0.5348], ["N", 0.0, 0.0, 0.5348], ["N", 0.1667, 0.3333, 0.5348], ["N", 0.3333, 0.6667, 0.5348], ["N", 0.3333, 0.1667, 0.5348], ["N", 0.5, 0.5, 0.5348], ["N", 0.6667, 0.8333, 0.5348], ["N", 0.5, 0.0, 0.5348], ["N", 0.6667, 0.3333, 0.5348], ["N", 0.8333, 0.6667, 0.5348], ["N", 0.8333, 0.1667, 0.5348], ["Ga", 0.0, 0.5, 0.4926], ["Ga", 0.1667, 0.8333, 0.4926], ["Ga", 0.0, 0.0, 0.4926], ["Ga", 0.1667, 0.3333, 0.4926], ["Ga", 0.3333, 0.6667, 0.4926], ["Ga", 0.3333, 0.1667, 0.4926], ["Ga", 0.5, 0.5, 0.4926], ["Ga", 0.6667, 0.8333, 0.4926], ["Ga", 0.5, 0.0, 0.4926], ["Ga", 0.6667, 0.3333, 0.4926], ["Ga", 0.8333, 0.6667, 0.4926], ["Ga", 0.8333, 0.1667, 0.4926], ["N", 0.1667, 0.6667, 0.4789], ["N", 0.3333, 1.0, 0.4789], ["N", 0.1667, 0.1667, 0.4789], ["N", 0.3333, 0.5, 0.4789], ["N", 0.5, 0.8333, 0.4789], ["N", 0.5, 0.3333, 0.4789], ["N", 0.6667, 0.6667, 0.4789], ["N", 0.8333, 1.0, 0.4789], ["N", 0.6667, 0.1667, 0.4789], ["N", 0.8333, 0.5, 0.4789], ["N", 0.0, 0.8333, 0.4789], ["N", 1.0, 0.3333, 0.4789], ["Ga", 0.1667, 0.6667, 0.4367], ["Ga", 0.3333, 1.0, 0.4367], ["Ga", 0.1667, 0.1667, 0.4367], ["Ga", 0.3333, 0.5, 0.4367], ["Ga", 0.5, 0.8333, 0.4367], ["Ga", 0.5, 0.3333, 0.4367], ["Ga", 0.6667, 0.6667, 0.4367], ["Ga", 0.8333, 1.0, 0.4367], ["Ga", 0.6667, 0.1667, 0.4367], ["Ga", 0.8333, 0.5, 0.4367], ["Ga", 0.0, 0.8333, 0.4367], ["Ga", 1.0, 0.3333, 0.4367], ["N", 0.0, 0.5, 0.4229], ["N", 0.1667, 0.8333, 0.4229], ["N", 0.0, 0.0, 0.4229], ["N", 0.1667, 0.3333, 0.4229], ["N", 0.3333, 0.6667, 0.4229], ["N", 0.3333, 0.1667, 0.4229], ["N", 0.5, 0.5, 0.4229], ["N", 0.6667, 0.8333, 0.4229], ["N", 0.5, 0.0, 0.4229], ["N", 0.6667, 0.3333, 0.4229], ["N", 0.8333, 0.6667, 0.4229], ["N", 0.8333, 0.1667, 0.4229], ["Ga", 0.0, 0.5, 0.3807], ["Ga", 0.1667, 0.8333, 0.3807], ["Ga", 0.0, 0.0, 0.3807], ["Ga", 0.1667, 0.3333, 0.3807], ["Ga", 0.3333, 0.6667, 0.3807], ["Ga", 0.3333, 0.1667, 0.3807], ["Ga", 0.5, 0.5, 0.3807], ["Ga", 0.6667, 0.8333, 0.3807], ["Ga", 0.5, 0.0, 0.3807], ["Ga", 0.6667, 0.3333, 0.3807], ["Ga", 0.8333, 0.6667, 0.3807], ["Ga", 0.8333, 0.1667, 0.3807], ["N", 0.1667, 0.6667, 0.3669], ["N", 0.3333, 1.0, 0.3669], ["N", 0.1667, 0.1667, 0.3669], ["N", 0.3333, 0.5, 0.3669], ["N", 0.5, 0.8333, 0.3669], ["N", 0.5, 0.3333, 0.3669], ["N", 0.6667, 0.6667, 0.3669], ["N", 0.8333, 1.0, 0.3669], ["N", 0.6667, 0.1667, 0.3669], ["N", 0.8333, 0.5, 0.3669], ["N", 0.0, 0.8333, 0.3669], ["N", 1.0, 0.3333, 0.3669], ["H", 0.3333, 1.0, 0.345], ["H", 0.1667, 0.1667, 0.345], ["H", 0.3333, 0.5, 0.345], ["H", 0.5, 0.8333, 0.345], ["H", 0.6667, 0.6667, 0.345], ["H", 0.6667, 0.1667, 0.345], ["H", 0.8333, 0.5, 0.345], ["H", 0.0, 0.8333, 0.345], ["H", 1.0, 0.3333, 0.345], ["Ga", 0.9964, 0.4946, 0.9993], ["Ga", 0.1638, 0.829, 0.002], ["Ga", 0.0016, 0.9979, 0.0015], ["Ga", 0.1619, 0.3309, 0.0008], ["Ga", 0.3353, 0.6699, 0.9965], ["Ga", 0.3345, 0.1641, 0.0009], ["Ga", 0.5019, 0.4988, 0.0009], ["Ga", 0.6649, 0.8341, 0.0004], ["Ga", 0.499, 1.0, 0.9972], ["Ga", 0.6688, 0.3304, 0.9995], ["Ga", 0.8292, 0.6651, 0.002], ["Ga", 0.8319, 0.1642, 0.0032], ["N", 0.166, 0.6609, 0.0129], ["N", 0.3322, 0.9971, 0.0138], ["N", 0.1672, 0.1663, 0.014], ["N", 0.3331, 0.5007, 0.0124], ["N", 0.4981, 0.8339, 0.0128], ["N", 0.5033, 0.333, 0.0139], ["N", 0.6625, 0.667, 0.0145], ["N", 0.8338, 0.997, 0.0146], ["N", 0.6636, 0.1632, 0.0141], ["N", 0.8329, 0.4986, 0.0138], ["N", 0.9982, 0.8312, 0.0151], ["N", 0.9989, 0.3315, 0.015], ["Ga", 0.167, 0.6651, 0.0553], ["Ga", 0.334, 0.9998, 0.0557], ["Ga", 0.1669, 0.1668, 0.0561], ["Ga", 0.3335, 0.5012, 0.0551], ["Ga", 0.499, 0.8336, 0.0551], ["Ga", 0.501, 0.3335, 0.0559], ["Ga", 0.6659, 0.667, 0.0563], ["Ga", 0.8332, 0.9991, 0.0564], ["Ga", 0.665, 0.1658, 0.0559], ["Ga", 0.8334, 0.4993, 0.0558], ["Ga", 0.9999, 0.8332, 0.0566], ["Ga", 0.0003, 0.3337, 0.0565], ["N", 0.0, 0.5, 0.0698], ["N", 0.1667, 0.8333, 0.0698], ["N", 0.0, 0.0, 0.0698], ["N", 0.1667, 0.3333, 0.0698], ["N", 0.3333, 0.6667, 0.0698], ["N", 0.3333, 0.1667, 0.0698], ["N", 0.5, 0.5, 0.0698], ["N", 0.6667, 0.8333, 0.0698], ["N", 0.5, 0.0, 0.0698], ["N", 0.6667, 0.3333, 0.0698], ["N", 0.8333, 0.6667, 0.0698], ["N", 0.8333, 0.1667, 0.0698], ["Ga", 0.0, 0.5, 0.1119], ["Ga", 0.1667, 0.8333, 0.1119], ["Ga", 0.0, 0.0, 0.1119], ["Ga", 0.1667, 0.3333, 0.1119], ["Ga", 0.3333, 0.6667, 0.1119], ["Ga", 0.3333, 0.1667, 0.1119], ["Ga", 0.5, 0.5, 0.1119], ["Ga", 0.6667, 0.8333, 0.1119], ["Ga", 0.5, 0.0, 0.1119], ["Ga", 0.6667, 0.3333, 0.1119], ["Ga", 0.8333, 0.6667, 0.1119], ["Ga", 0.8333, 0.1667, 0.1119], ["N", 0.1667, 0.6667, 0.1257], ["N", 0.3333, 1.0, 0.1257], ["N", 0.1667, 0.1667, 0.1257], ["N", 0.3333, 0.5, 0.1257], ["N", 0.5, 0.8333, 0.1257], ["N", 0.5, 0.3333, 0.1257], ["N", 0.6667, 0.6667, 0.1257], ["N", 0.8333, 1.0, 0.1257], ["N", 0.6667, 0.1667, 0.1257], ["N", 0.8333, 0.5, 0.1257], ["N", 0.0, 0.8333, 0.1257], ["N", 1.0, 0.3333, 0.1257], ["Ga", 0.1667, 0.6667, 0.1679], ["Ga", 0.3333, 1.0, 0.1679], ["Ga", 0.1667, 0.1667, 0.1679], ["Ga", 0.3333, 0.5, 0.1679], ["Ga", 0.5, 0.8333, 0.1679], ["Ga", 0.5, 0.3333, 0.1679], ["Ga", 0.6667, 0.6667, 0.1679], ["Ga", 0.8333, 1.0, 0.1679], ["Ga", 0.6667, 0.1667, 0.1679], ["Ga", 0.8333, 0.5, 0.1679], ["Ga", 0.0, 0.8333, 0.1679], ["Ga", 1.0, 0.3333, 0.1679], ["N", 0.0, 0.5, 0.1817], ["N", 0.1667, 0.8333, 0.1817], ["N", 0.0, 0.0, 0.1817], ["N", 0.1667, 0.3333, 0.1817], ["N", 0.3333, 0.6667, 0.1817], ["N", 0.3333, 0.1667, 0.1817], ["N", 0.5, 0.5, 0.1817], ["N", 0.6667, 0.8333, 0.1817], ["N", 0.5, 0.0, 0.1817], ["N", 0.6667, 0.3333, 0.1817], ["N", 0.8333, 0.6667, 0.1817], ["N", 0.8333, 0.1667, 0.1817], ["Ga", 0.0, 0.5, 0.2239], ["Ga", 0.1667, 0.8333, 0.2239], ["Ga", 0.0, 0.0, 0.2239], ["Ga", 0.1667, 0.3333, 0.2239], ["Ga", 0.3333, 0.6667, 0.2239], ["Ga", 0.3333, 0.1667, 0.2239], ["Ga", 0.5, 0.5, 0.2239], ["Ga", 0.6667, 0.8333, 0.2239], ["Ga", 0.5, 0.0, 0.2239], ["Ga", 0.6667, 0.3333, 0.2239], ["Ga", 0.8333, 0.6667, 0.2239], ["Ga", 0.8333, 0.1667, 0.2239], ["N", 0.1667, 0.6667, 0.2376], ["N", 0.3333, 1.0, 0.2376], ["N", 0.1667, 0.1667, 0.2376], ["N", 0.3333, 0.5, 0.2376], ["N", 0.5, 0.8333, 0.2376], ["N", 0.5, 0.3333, 0.2376], ["N", 0.6667, 0.6667, 0.2376], ["N", 0.8333, 1.0, 0.2376], ["N", 0.6667, 0.1667, 0.2376], ["N", 0.8333, 0.5, 0.2376], ["N", 0.0, 0.8333, 0.2376], ["N", 1.0, 0.3333, 0.2376], ["H", 0.3333, 1.0, 0.2596], ["H", 0.1667, 0.1667, 0.2596], ["H", 0.3333, 0.5, 0.2596], ["H", 0.5, 0.8333, 0.2596], ["H", 0.6667, 0.6667, 0.2596], ["H", 0.6667, 0.1667, 0.2596], ["H", 0.8333, 0.5, 0.2596], ["H", 0.0, 0.8333, 0.2596], ["H", 1.0, 0.3333, 0.2596], ["O", 0.6643, 0.79, 0.7854], ["Ca", 0.8188, 0.8228, 0.6701], ["O", 0.3179, 0.0209, 0.701], ["Ca", 0.5319, 0.6737, 0.9311], ["O", 0.9167, 0.2145, 0.8402], ["O", 0.0529, 0.5372, 0.8061], ["O", 0.0961, 0.6023, 0.8625], ["O", 0.1768, 0.7329, 0.7266], ["O", 0.688, 0.5322, 0.6943], ["O", 0.7553, 0.4415, 0.8491], ["O", 0.459, 0.4656, 0.6465], ["O", 0.3428, 0.4843, 0.9127], ["O", 0.7686, 0.8252, 0.8502], ["O", 0.1386, 0.8119, 0.9628], ["Ca", 0.1768, 0.6238, 0.6785], ["O", 0.9911, 0.9825, 0.9611], ["O", 0.3961, 0.0188, 0.8886], ["Hf", 0.2848, 0.1601, 0.7319], ["O", 0.3615, 0.6924, 0.6444], ["Ca", 0.9539, 0.0665, 0.7295], ["O", 0.8129, 0.6715, 0.9632], ["O", 0.9164, 0.4684, 0.6986], ["O", 0.1128, 0.9468, 0.8497], ["O", 0.9262, 0.6127, 0.9181], ["O", 0.7184, 0.3272, 0.904], ["Hf", 0.3971, 0.4144, 0.8739], ["Ca", 0.7819, 0.4066, 0.7982], ["O", 0.2339, 0.4119, 0.8041], ["O", 0.5632, 0.0102, 0.829], ["Hf", 0.3582, 0.9101, 0.73], ["O", 0.6989, 0.8934, 0.6407], ["O", 0.8096, 0.2377, 0.7731], ["Ca", 0.2748, 0.4514, 0.7417], ["Hf", 0.8279, 0.3151, 0.7331], ["O", 0.3672, 0.2343, 0.8534], ["O", 0.8378, 0.8267, 0.7362], ["Hf", 0.9908, 0.2316, 0.8781], ["O", 0.594, 0.5436, 0.8893], ["O", 0.7984, 0.6459, 0.8085], ["Ca", 0.5089, 0.1925, 0.6735], ["O", 0.018, 0.7438, 0.773], ["O", 0.2005, 0.8334, 0.6442], ["O", 0.6708, 0.8525, 0.9602], ["O", 0.5388, 0.2261, 0.8067], ["Hf", 0.1522, 0.9495, 0.669], ["O", 0.3079, 0.1362, 0.6462], ["Hf", 0.9077, 0.5152, 0.8808], ["Ca", 0.3653, 0.2847, 0.805], ["Ca", 0.7477, 0.9853, 0.8165], ["O", 0.8613, 0.185, 0.7088], ["O", 0.9859, 0.7567, 0.682], ["Ca", 0.5854, 0.7922, 0.7379], ["O", 0.1619, 0.3297, 0.9603], ["O", 0.995, 0.5179, 0.644], ["O", 0.1547, 0.2148, 0.7508], ["O", 0.3433, 0.6849, 0.956], ["O", 0.5022, 0.4909, 0.9597], ["O", 0.362, 0.6556, 0.8405], ["Ca", 0.9015, 0.2905, 0.6655], ["O", 0.5188, 0.561, 0.7328], ["Hf", 0.8379, 0.5391, 0.666], ["O", 0.1904, 0.3763, 0.866], ["Hf", 0.3256, 0.3358, 0.9426], ["Hf", 0.8382, 0.995, 0.9405], ["O", 0.5129, 0.9503, 0.7596], ["Hf", 0.5959, 0.4157, 0.7325], ["Hf", 0.1759, 0.5034, 0.835], ["O", 0.4622, 0.8665, 0.7014], ["O", 0.7781, 0.4763, 0.7524], ["O", 0.5999, 0.746, 0.6871], ["O", 0.9344, 0.008, 0.7886], ["O", 0.0151, 0.9785, 0.6448], ["Hf", 0.4898, 0.5393, 0.6873], ["Ca", 0.4554, 0.6274, 0.7999], ["O", 0.8329, 0.1528, 0.9636], ["Hf", 0.8538, 0.8111, 0.7784], ["Ca", 0.5025, 0.1731, 0.9301], ["Ca", 0.0561, 0.7478, 0.8222], ["O", 0.2901, 0.4907, 0.6934], ["O", 0.323, 0.035, 0.7591], ["Ca", 0.0168, 0.2538, 0.7864], ["O", 0.5289, 0.0237, 0.6451], ["O", 0.4117, 0.3136, 0.7022], ["Ca", 0.6963, 0.5023, 0.9312], ["O", 0.708, 0.3459, 0.6462], ["O", 0.5013, 0.4961, 0.8346], ["Hf", 0.1352, 0.6278, 0.7665], ["O", 0.9006, 0.6914, 0.8672], ["O", 0.4322, 0.3163, 0.759], ["O", 0.0573, 0.0971, 0.8862], ["O", 0.2892, 0.8737, 0.8109], ["Hf", 0.8353, 0.2985, 0.9358], ["O", 0.1183, 0.9066, 0.9074], ["O", 0.8384, 0.844, 0.9142], ["Hf", 0.9363, 0.8849, 0.8743], ["Ca", 0.5839, 0.2093, 0.854], ["Hf", 0.7059, 0.6067, 0.8461], ["Ca", 0.1669, 0.5091, 0.9328], ["Hf", 0.5231, 0.8522, 0.6619], ["O", 0.7931, 0.6539, 0.6399], ["Ca", 0.937, 0.6813, 0.7268], ["O", 0.6275, 0.2564, 0.7183], ["O", 0.3575, 0.2549, 0.9064], ["O", 0.1201, 0.0782, 0.7003], ["Hf", 0.9826, 0.7973, 0.9392], ["Hf", 0.2458, 0.0695, 0.8799], ["O", 0.8322, 0.1227, 0.9093], ["Ca", 0.2269, 0.2728, 0.6683], ["O", 0.9845, 0.3899, 0.9021], ["O", 0.049, 0.4437, 0.7486], ["O", 0.9797, 0.4519, 0.9604], ["O", 0.485, 0.0066, 0.9581], ["Ca", 0.31, 0.8584, 0.9334], ["O", 0.6854, 0.3229, 0.9596], ["O", 0.3459, 0.1849, 0.9616], ["Ca", 0.3733, 0.8525, 0.8519], ["O", 0.0761, 0.2923, 0.6413], ["O", 0.3258, 0.6584, 0.7652], ["Hf", 0.4596, 0.0272, 0.7929]]}, "definitions": "The barrier for holes is the channel's valence edge less the insulator's, and that for electrons is the insulator's conduction edge less the channel's. By our own rule, the glass's valence edge passes over one filled level for every 20 anions, which in oxides usually puts it 0.2 to 0.7 eV under the highest, and with nitrogen can put it further. Its conduction edge passes over up to as many empty levels that are spread over fewer than ten atoms.", "run_times": ["r²SCAN and HSE06 on the channel's crystal (4 atoms): 11 s on 16 vCPUs (Intel Xeon).", "melt, quench and vibrations of the glass with PET-MAD, 6 runs (105 atoms): 2,150 to 2,675 s each on 4 vCPUs (AMD EPYC).", "r²SCAN relaxation of the glass in the DFT code, 6 runs (105 atoms): 153 to 1,442 s each on 16 vCPUs (AMD EPYC, Intel Xeon).", "levels of the glass in the DFT code, once with HSE06 and twice with dielectric-dependent PBE0, 6 runs (105 atoms): 426 to 1,017 s each on 16 vCPUs (AMD EPYC, Intel Xeon).", "melt and quench of the insulator on the channel with PET-MAD, 10 runs (287 atoms): 687 to 2,300 s each on 16 vCPUs (AMD EPYC, Intel Xeon).", "r²SCAN relaxation of the stack in the DFT code, 10 runs (377 atoms): 461 to 1,444 s each on 16 vCPUs (AMD EPYC, Intel Xeon)."]}